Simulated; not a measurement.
{"formula": "Ho3CuSiS7", "space_group": "P6_3", "property": "large polarons", "method": {"name": "r²SCAN, by Fröhlich's model and Feynman's solution of it, from the band masses, the Born charges and the vibrations at Γ", "program": "our DFT code", "known_error": "In our tests on six simple semiconductors and halides, the electrons' coupling lay within 20% of the value that follows from measurements in five (listed by Devreese, arXiv:cond-mat/0004497) and was half of it in CuCl (whose measured phonon we took from memory), and holes, edges of d or f bands and compounds of Pb, Bi or Po weren't tested; none of those tests used our PAW files with 4f in the core."}, "notes": ["With 4f held in the core, the band edges are those of the other electrons, and the real crystal may have a 4f level between them.", "Masses are in electron masses, at the polar phonons' energy from each band edge, and α is the Fröhlich coupling. The model leaves out short-range forces, which can trap a carrier whatever its α.", "Here k is in the reciprocal vectors of the cell that is given.", "The remaining notes are on the crystal's structure and ground state.", "Ho is calculated as trivalent, with its 4f electrons held in the core, so their moment and levels are left out. Its PAW file is pslibrary's, regenerated with an added f projector that was set by agreement with VASP.", "r²SCAN puts Cu's and Ag's filled d levels too high, so such a compound's gap is typically 0.6 to 1.1 eV too narrow, and can close."], "structure": {"cell": {"a": 9.817, "c": 5.685}, "sites": [["Ho", "6c", 0.1303, 0.3576, 0], ["Cu", "2a", 0, 0, 0.4515], ["Si", "2b", "1/3", "2/3", 0.5892], ["S", "2b", "1/3", "2/3", 0.2197], ["S", "6c", 0.0958, 0.2579, 0.4687], ["S", "6c", 0.1058, 0.5824, 0.7388]], "relaxed_in": "r²SCAN", "starting_structure": "a calculated one from the Materials Project"}, "values": {"electron_frohlich_coupling": 1.45, "electron_polaron_binding_meV": 46, "electron_polaron_mass_m_e": 0.94, "hole_frohlich_coupling": 1.89, "hole_polaron_binding_meV": 60, "hole_polaron_mass_m_e": 1.6, "mean_longitudinal_polar_phonon_meV": 31}, "ground_state": {"method": "r²SCAN", "program": "our DFT code", "energy_above_hull_meV_per_atom": 0, "magnetic_order_without_4f_moments": "none"}, "notes_on_the_results": {"notes": ["ε∞ is 6.90 and ε₀ is 15.2, and 1/ε∞ − 1/ε₀, as a mean over directions, is 0.0792. The longitudinal polar modes that screen most lie between 19 and 64 meV. One mean stands for them only roughly.", "Electrons, at K: the conductivity mass is 0.72, and α uses ⟨√m⟩² = 0.72. Summed over the polar modes, α is 1.45, and with a mean phonon of 31 meV the length √(ħ/2mω) is 13.0 Å. The polaron is bound by 46.0 meV, and its mass is 0.94.", "Holes, at a point near k = (0, 0, 0.29): the conductivity mass is 1.1, and α uses ⟨√m⟩² = 1.2. Summed over the polar modes, α is 1.89, and with a mean phonon of 31 meV the length √(ħ/2mω) is 10.2 Å. The polaron is bound by 59.9 meV, and its mass is 1.6. With the band's anisotropy, the coupling is taken to add to the polaron's mass as α = 2.09 would in a round band. By direction and band, the masses run from about 0.80 to 3.0 or more, so one mass stands for them only roughly."]}, "run_times": {"this_property": ["Our DFT code, r²SCAN DFPT Γ-point phonons, permittivity and Born charges with their ground state (24 atoms, 45 k-points, 288-point k-mesh for the field's response in a reduced basis): 18 min on 16 vCPUs (AMD EPYC).", "Our DFT code, r²SCAN single point with band energies, 2 runs (24 atoms, 36 k-points): 25 s (bands at 64 k-points) and 34 s (bands at 71 k-points) on 16 vCPUs (AMD EPYC).", "Our DFT code, r²SCAN single point with band energies, 2 runs (24 atoms, 36 k-points, bands at 1 k-point): 22 to 26 s each on 4 vCPUs (AMD EPYC).", "Together these used 5.1 vCPU-hours."]}}